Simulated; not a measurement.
{"formula": "BaLaPt4Ge4", "space_group": "Pm", "property": "relaxed structure and formation energy", "method": {"name": "r²SCAN", "program": "our DFT code", "known_error": "On alloys and other crystals with few anions or none in our tests, it missed measured formation enthalpies by 0.05 eV per atom and volumes by 1.5% on average. Its competing phases and elements may have used any of our builds. Put on one zero, their energies agreed within 0.13 meV per atom in nine of ten, but about one magnetic run in fifty ended in another state."}, "notes": ["The values with spin–orbit coupling rest on a further run, with no atom moved. All the others leave it out. In our tests on six compounds, our DFT code and VASP differed by 0.01 eV per atom on average in the coupling's effect on the formation energy.", "The hull is built from a list of measured and predicted phases of these elements, in the same method. Most of those were relaxed by a learned potential and then loosely by DFT, which in a few left the potential's cell as it was.", "In our tests the cohesive energies of 22 transition metals missed by 0.4 eV per atom on average, and a compound carries its elements' errors in proportion.", "The states at the Fermi level are averaged over about 0.1 eV.", "A label such as Pt1 counts that element's sites, in the structure's order.", "Our list of phases has no other structure of this formula, so none was compared."], "values": {"formation_energy_eV_per_atom": -0.917, "energy_above_hull_meV_per_atom": 31, "cohesive_energy_eV_per_atom": 5.34, "band_gap_eV": 0.0, "states_at_fermi_level_per_eV_per_atom": 0.48, "unenhanced_sommerfeld_coefficient_mJ_per_K2_per_mol_of_atoms": 1.14, "density_g_per_cm3": 11.05, "volume_Å3_per_atom": 20.25, "magnetic_order": "none", "formation_energy_with_spin_orbit_eV_per_atom": -0.898, "band_gap_with_spin_orbit_eV": 0.0, "states_at_fermi_level_with_spin_orbit_per_eV_per_atom": 0.48, "dimensions_of_bonding": 3, "is_polar": true, "nearest_neighbours_Å": {"Pt–Ge": 2.5, "La–Pt": 3.19, "Ba–Pt": 3.3}, "neighbours": {"Ba": "8 Pt at 3.30 to 3.58 Å and 8 Ge at 3.37 to 3.52 Å [1 more Ge at 3.79 Å]", "La": "8 Pt at 3.19 to 3.47 Å and 8 Ge at 3.27 to 3.52 Å [1 more Ge at 3.73 Å]", "Pt1": "5 Ge (1 at 2.50, 2 at 2.55 and 2 at 2.56 Å) and 4 La (2 at 3.36 and 2 at 3.42 Å)", "Pt2 and Pt4": "4 Ge at 2.53 to 2.64 Å, 2 Pt at 2.94 Å, 2 Ba at 3.30 to 3.58 Å and 2 La at 3.19 to 3.47 Å [2 more Pt at 3.43 Å]", "Pt3": "5 Ge (3 at 2.54, 1 at 2.55 and 1 at 2.71 Å) and 4 Ba (2 at 3.43 and 2 at 3.47 Å)", "Ge1": "5 Pt (1 at 2.50, 3 at 2.53 and 1 at 2.57 Å) and 4 La (2 at 3.36 and 2 at 3.52 Å)", "Ge2 and Ge4": "4 Pt at 2.54 to 2.56 Å, 4 Ge at 3.16 to 3.20 Å, 2 La at 3.27 to 3.30 Å and 2 Ba at 3.37 to 3.39 Å", "Ge3": "5 Pt at 2.55 to 2.71 Å and 4 Ba (2 at 3.41 and 2 at 3.52 Å)"}, "lowest_mixture_of_other_formulas": [{"formula": "BaPt2Ge2", "space_group": "C2/c", "share_of_atoms": 0.5, "formation_energy_eV_per_atom": -0.85, "structure_is_from": "OQMD"}, {"formula": "LaPt2Ge2", "space_group": "P2_1/c", "share_of_atoms": 0.5, "formation_energy_eV_per_atom": -1.045, "structure_is_from": "the Materials Project"}], "energy_above_that_mixture_meV_per_atom": 31}, "structure": {"cell": {"a": 4.513, "b": 4.481, "c": 10.012, "beta": 90.65}, "sites": [["Ba", "1a", 0, 0, 0], ["La", "1b", 0.5025, 0.5, 0.4909], ["Pt", "1a", 0.0086, 0, 0.373], ["Pt", "1a", 0.5396, 0, 0.741], ["Pt", "1b", 0.4971, 0.5, 0.1336], ["Pt", "1b", 0.9627, 0.5, 0.7354], ["Ge", "1a", 0.0323, 0, 0.6223], ["Ge", "1a", 0.5063, 0, 0.2524], ["Ge", "1b", 0.4768, 0.5, 0.8631], ["Ge", "1b", 0.9992, 0.5, 0.2512]], "relaxed_in": "r²SCAN", "before_relaxation": {"source": "a calculated one, made by putting other elements into a structure from the Materials Project or the Crystallography Open Database and relaxing it with the learned potential PET-OMat", "space_group": "Pm", "cell": {"a": 4.618, "b": 4.537, "c": 9.899, "beta": 90.7}, "sites": [["Ba", "1a", 0, 0, 0], ["La", "1b", 0.4971, 0.5, 0.4906], ["Pt", "1a", 0.0062, 0, 0.3732], ["Pt", "1a", 0.5465, 0, 0.7419], ["Pt", "1b", 0.4939, 0.5, 0.1315], ["Pt", "1b", 0.9493, 0.5, 0.7304], ["Ge", "1a", 0.04, 0, 0.6247], ["Ge", "1a", 0.5046, 0, 0.254], ["Ge", "1b", 0.469, 0.5, 0.8615], ["Ge", "1b", 0.9956, 0.5, 0.2516]]}}, "notes_on_the_results": {"notes": ["DFT reaches this structure both by itself and after a learned potential has taken the relaxation's first steps. No distortion of lower symmetry was looked for, except any that an order of spins or orbitals brings, so the crystal may be unstable against one.", "The formation energy is relative to bcc Ba, double hcp La, fcc Pt and diamond Ge.", "No lower state came from starting with parallel or opposed spins."]}, "run_times": {"relaxation_and_ground_state": ["Our DFT code, r²SCAN single point, 5 runs (10 atoms): from 21 s (160 k-points, light settings) to 23 s (168 k-points, light settings) on 4 vCPUs (AMD EPYC), summing to 1.9 min.", "Our DFT code, r²SCAN single point, 9 runs: from 8 s (10 atoms, 168 k-points, spin-polarised, light settings) to 38 s (20 atoms, 84 k-points, spin-polarised, light settings) on 16 vCPUs (AMD EPYC), summing to 2.9 min.", "Our DFT code, r²SCAN relaxation, 2 runs (10 atoms): 12 s (72 k-points, 5 steps) and 30 s (196 k-points, 8 steps) on 16 vCPUs (AMD EPYC).", "Our DFT code, r²SCAN single point with band energies (10 atoms, 216 k-points, bands at 298 k-points): 31 s on 16 vCPUs (AMD EPYC).", "Our DFT code, r²SCAN single point with density of states (10 atoms, 96 k-points, 768-point k-mesh for the density of states): 24 s on 16 vCPUs (AMD EPYC).", "Our DFT code, r²SCAN+SOC single point with density of states (10 atoms, 96 k-points, 768-point k-mesh for the density of states): 66 s on 16 vCPUs (AMD EPYC).", "Together these used 97 vCPU-minutes."]}}